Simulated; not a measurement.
{"formula": "Rb3InH6", "space_group": "Cmc2_1", "property": "effective masses", "method": {"name": "r²SCAN without spin–orbit coupling or phonons, as the bare bands' conductivity masses, averaged over each edge's carriers at 300 K", "program": "The DFT code and BoltzTraP2 26.3.1", "known_error": "We have no test on bands as narrow as its holes', whose masses depend strongly on the functional, and whose real carriers often hop as small polarons, while in our tests the electrons' masses of 12 semiconductors were 8% off HSE06's."}, "notes": ["A carrier's mass is the harmonic mean over directions.", "The distance to the next band is the least at one k-point, among the states within 0.1 eV of the edge.", "Coordinates of k are in the reciprocal axes of the conventional cell.", "The remaining notes are on the crystal's structure and ground state.", "The gap in r²SCAN is typically 20 to 30% too narrow, by our tests."], "caution": "The crystal's structure or ground state is in some doubt; see the notes after the results.", "structure": {"cell": {"a": 13.114, "b": 9.361, "c": 7.602}, "sites": [["Rb", "4a", 0, 0.0404, 0], ["Rb", "8b", 0.2227, 0.3493, 0.1123], ["In", "4a", 0, 0.3579, 0.6785], ["H", "4a", 0, 0.2688, 0.4754], ["H", "4a", 0, 0.4557, 0.1519], ["H", "8b", 0.1076, 0.2993, 0.8005], ["H", "8b", 0.1649, 0.0702, 0.2702]], "relaxed_in": "r²SCAN", "starting_structure": "a calculated one from the Alexandria database"}, "values": {"electron_mass_mₑ": 0.73, "electron_masses_by_direction_mₑ": {"along a": 0.59, "along b": 0.68, "along c": 1.1}, "electron_density_of_states_mass_mₑ": 0.73, "effective_density_of_conduction_states_at_300_K_per_cm3": 1.6e+19, "conduction_bottom_at": "Γ", "distance_to_the_next_conduction_band_eV": 0.44, "hole_mass_mₑ": 3.6, "hole_masses_by_direction_mₑ": {"along c": 1.5, "along a": 8.4, "along b": 16}, "hole_density_of_states_mass_mₑ": 5.3, "effective_density_of_valence_states_at_300_K_per_cm3": 3e+20, "valence_top_at": "zone-boundary point k = (0.5, 0.5, 0)", "distance_to_the_next_valence_band_eV": 0.02}, "ground_state": {"method": "r²SCAN", "program": "dft", "energy_above_hull_meV_per_atom": 61, "magnetic_order": "none"}, "notes_on_the_results": {"notes": ["The remaining notes are on the crystal's structure and ground state.", "Started from a learned potential's guess instead, DFT relaxes the crystal into another form, with space group Cmc2_1 and 21.07 Å³ per atom, which is 24 meV per atom lower, and which the energy above the hull doesn't count."]}, "run_times": {"this_property": ["r²SCAN single point with band energies, 5 runs (20 atoms, 3×3×3 k-mesh): from 10 s (bands at 32 k-points) to 69 s (bands at 320 k-points) on 16 vCPUs (Intel Xeon), summing to 2.4 min.", "BoltzTraP2, band interpolation and Boltzmann transport (20 atoms, 7 bands, 386 irreducible k-points): 3 s on 4 vCPUs (Intel Xeon).", "Together these used 39 vCPU-minutes."]}}